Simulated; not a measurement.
{"formula": "Ni", "space_group": "P6_3/mmc", "property": "surface energy and work function", "of": {"face": "(1 0 -1 1)", "termination": "Ni, with Ni at 0.31 Å beneath it as cut"}, "method": {"name": "r²SCAN on a slab", "program": "dft", "known_error": "In our r²SCAN tests on four faces of Fe and Ni, work functions were 0.25 to 1.0 eV too low, and Fe's mean surface energy matched measurement; other magnets' are untested."}, "notes": ["The slab was started in the crystal's magnetic order, and no other was tried at the face.", "The surface stress is rough: in our test on one face of a metal, it went from 0.8 to 1.9 N/m with the mesh and the thickness.", "The moments are sizes, for each element's outermost atoms, however deep those lie. Each is within a sphere whose radius is about 0.4 of its atom's shortest bond, so a change in that bond at the face changes the value by that alone.", "The cut breaks 62.4 Ni–Ni (2.45 to 2.48 Å) bonds per nm², for the two new faces together.", "The slab is bare and stoichiometric. A learned potential (PET-OMat) chose its cut and starting positions, from which r²SCAN relaxed it. A reconstruction may have been missed, and no other thickness was tried.", "The remaining notes are on the crystal's structure and ground state.", "A real form can lie above another if it is made at high pressure or temperature. DFT can also misrank two forms, as r²SCAN puts rutile above anatase, and hcp Co above bcc.", "r²SCAN can give a metal moments that are too large, or that the real one lacks, and can choose the wrong order."], "structure": {"cell": {"a": 2.446, "c": 4.071}, "sites": [["Ni", "2c", "1/3", "2/3", 0.25]], "relaxed_in": "r²SCAN", "starting_structure": "a calculated one from the Materials Project", "slab": {"atoms": 14, "thickness_A": 13.2, "surface_cell": {"a": 2.45, "b": 4.75, "gamma": 75.1}}}, "values": {"surface_energy_J_per_m2": 2.21, "work_function_eV": 4.7, "tensile_surface_stress_averaged_over_directions_N_per_m": 1.9, "outer_atoms_move_out_from_slab_middle_A": {"Ni": -0.05}, "moment_within_spheres_of_topmost_atoms_μB": {"Ni": 0.91}, "their_moment_within_spheres_in_the_crystal_μB": {"Ni": 0.79}}, "measured": ["Measured on Ni (Fm-3m): mean surface energy 2.3 J/m².", "Measured on Ni (Fm-3m): mean surface energy 2.28 J/m² (solid-vapor surface).", "Measured on Ni (Fm-3m): mean surface energy 2.385 J/m² (high temperature, printed temperature unit doubtful).", "Measured on Ni (Fm-3m): work function 5.15 eV (clean metal electrode).", "Measured on Ni (Fm-3m): work function 5.04 eV.", "Measured on Ni (fcc, Fm-3m): work function 5.15 eV."], "ground_state": {"method": "r²SCAN", "program": "dft", "energy_above_hull_meV_per_atom": 47, "magnetic_order": "ferromagnetic"}, "notes_on_the_results": {"notes": ["The remaining notes are on the crystal's structure and ground state.", "The crystal lies 47 meV per atom above another structure of this formula, a measured one (COD 9013024) in space group Fm-3m."]}, "run_times": {"this_property": ["The learned potential PET-OMat, screening and relaxations of candidate slabs, 3 runs (at most 96 atoms): from 16 s (1 face) to 34 s (12 faces) on 16 vCPUs, summing to 67 s.", "r²SCAN relaxation in a fixed cell, 3 runs (spin-polarised, cell with vacuum): from 18 s (8 atoms, 225 k-points, 3 steps) to 6.7 min (14 atoms, 120 k-points, 4 steps) on 16 vCPUs (AMD EPYC), summing to 8.3 min.", "r²SCAN single point, 4 runs (spin-polarised): from 29 s (2 atoms, 8,464 k-points) to 4.2 min (2 atoms, 9,660 k-points) on 4 vCPUs (AMD EPYC), summing to 9.2 min.", "r²SCAN single point, 2 runs (14 atoms, spin-polarised, cell with vacuum): 3.2 min (276 k-points) and 3.9 min (322 k-points) on 16 vCPUs.", "Together these used 5.0 vCPU-hours.", "These runs were for 3 cuts of its faces together."]}}